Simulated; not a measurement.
{"material": "amorphous SiO₂/largely crystalline HfO₂ with an oxide layer of 75% Sr and 25% La", "family": "dipole layers between amorphous silica and largely crystalline hafnia", "design": {"dopant": "La", "codopant": "Sr", "share": 75}, "added_cations_1e14_per_cm2": {"La": 1.81, "Sr": 5.44}, "method": "Learned potentials made this structure. NEP89 quenched the two films, and PET-MAD relaxed them, and then, with every mass set to 25 u, melted the middle of the stack at 5000 K, held it at 3200 K for 4.5 ps, cooled it to 1400 K in 9 ps and then to 100 K, and relaxed it. r²SCAN at 500 eV (PAW, Γ point, dipole correction) then relaxed it for up to 12 steps, towards 0.12 eV/Å. Atoms tagged 0 stayed where the potentials put them, and those tagged 2 moved as one body. The undoped stacks' and crystalline oxides' values were calculated beforehand in the DFT code, with the same PAW files. A threshold shift is the vacuum step of a blank, which is the same stack with a layer of HfO₂, less this stack's.", "check_against_measurements": "This method missed its check: for six elements, differences between mean shifts were 0.32 V off, where 0.25 was allowed and predicting no change gives 0.44. That supports a large change's direction, and not its size. The other quantities are unchecked. Measured with Sr alone, in other stacks: the most negative of five caps of unknown dose (Kirsch et al., Applied Physics Letters, 2008), whose shifts were 0.25 to 0.6 V in size (Sivasubramani et al., VLSI Symposium 2007).", "limits": "There is no silicon channel, gate metal or fixed charge, and the layer was put at the interface by hand. The potentials have no explicit long-range electrostatics. PET-MAD's energies favour large dipoles more than r²SCAN's do, so it probably exaggerates differences between layers. The slab's free faces can set its gap. The melt's height is fixed by an assumed volume for each oxide, which the added thickness mostly repeats.", "note": "This is one small glass. Its step scatters from glass to glass by 0.6 to 1.2 V, depending on the layer, so only the mean of many is a prediction. A state's shares are as the DFT code divides it among the atoms, and another division would give other shares.", "zero_of_the_shifts": "The blank only adds HfO₂ to HfO₂, which should shift nothing, yet its vacuum step lies 0.26 ± 0.05 V from that of the stack with no layer, for an unknown cause. So the zero of these shifts is unsure by about that much, and those from the blank were mostly more negative than the measured ones.", "threshold_shift_of_all_cells_V": {"mean": -1.017, "standard_error": 0.077, "cells": 128, "mean_from_the_stack_with_no_layer": -0.752}, "r2SCAN": {"vacuum_step_hafnia_less_silica_eV": -0.552, "slab_gap_eV": 3.553, "highest_filled_state_shares": {"Si": 0.0, "O": 0.95, "Hf": 0.04, "La": 0.0, "Sr": 0.0}, "lowest_empty_state_shares": {"Si": 0.05, "O": 0.51, "Hf": 0.02, "La": 0.06, "Sr": 0.35}, "threshold_shift_V": -1.074, "largest_force_left_eV_per_angstrom": 0.565, "dopants": {"La": {"effective_coordination_number": 5.1, "oxygen_bond_angstrom": 2.408, "share_of_its_oxygens_on_Si": 0.25, "share_of_its_oxygens_on_Hf": 0.75}, "Sr": {"effective_coordination_number": 4.66, "oxygen_bond_angstrom": 2.479, "share_of_its_oxygens_on_Si": 0.59, "share_of_its_oxygens_on_Hf": 0.41}}, "Si_O_Si_bridges": 44, "oxygens_on_one_Si": 8, "O_O_bonds": 0}, "structure_from_the_learned_potentials": {"cell_angstrom": [10.5, 10.5, 29.0], "elements": "Si Si O O Si O O Si O Si Si Si O O O O Si Si O O O O Si O O O O O Si O Si O O O O O Si O Si O Si O O O O O O O O O Si O Si Si Si Si O Si O O O O O Si Si O O O O O O Si O O O O O O Hf O O O O O Hf O O Hf O Hf O O Hf O O O Hf Hf O Hf Hf O O Hf O O O O Hf Hf O Hf Hf Hf O O O O Hf O O O O O O O Hf O Hf Hf O O Hf O O O O Hf Hf Hf O Hf O O La O O Sr Sr O O La O O O Sr O Sr O Sr Sr", "tags": "10011110111001011101001010100101101010011100011111101000111000010011101011221221211222222111112112122221121222212121111222111111212221212121112211111111111111111", "positions_angstrom": [[4.458, 9.328, 10.891], [10.06, 7.42, 6.24], [2.42, 7.739, 7.378], [3.65, 8.333, 9.86], [5.876, 10.144, 13.209], [0.739, 3.424, 9.498], [5.26, 8.833, 12.275], [6.4, 3.985, 6.786], [8.042, 9.574, 9.14], [2.612, 1.245, 11.807], [9.468, 2.66, 12.838], [7.18, 6.887, 5.934], [9.618, 8.591, 7.292], [6.464, 3.228, 10.498], [2.889, 2.609, 8.302], [0.662, 9.287, 9.764], [10.179, 3.4, 10.697], [7.35, 4.415, 9.638], [6.654, 5.325, 5.844], [6.881, 5.822, 10.134], [2.307, 5.9, 5.583], [6.117, 7.909, 5.203], [3.668, 4.326, 11.535], [0.992, 3.598, 6.776], [4.108, 4.301, 9.96], [8.722, 7.001, 5.374], [0.201, 6.824, 11.143], [6.251, 1.048, 8.35], [8.091, 9.01, 7.656], [5.78, 4.456, 16.3], [3.432, 8.661, 8.228], [1.754, 0.999, 10.467], [1.947, 0.906, 13.214], [0.709, 1.144, 8.224], [9.74, 2.178, 14.331], [4.889, 4.062, 7.356], [8.791, 8.738, 13.424], [2.571, 5.163, 8.057], [4.986, 8.916, 5.828], [1.358, 6.471, 13.784], [1.49, 0.084, 9.169], [9.713, 9.1, 12.078], [0.806, 8.001, 5.336], [0.138, 6.085, 7.001], [6.625, 2.439, 6.205], [7.817, 2.865, 12.751], [9.883, 1.918, 11.425], [7.461, 9.745, 13.416], [10.321, 4.018, 12.306], [8.86, 4.049, 10.106], [1.484, 6.568, 12.193], [2.778, 10.134, 8.221], [0.387, 8.468, 11.14], [1.266, 2.675, 8.111], [3.678, 4.028, 8.422], [6.469, 0.862, 6.725], [2.456, 5.45, 11.581], [6.9, 2.126, 11.581], [5.913, 1.23, 12.575], [7.447, 4.266, 7.985], [7.717, 10.283, 6.669], [4.834, 8.659, 7.434], [3.55, 8.438, 5.141], [6.904, 0.142, 9.531], [1.484, 5.181, 6.831], [7.299, 7.582, 7.419], [3.065, 2.819, 11.898], [5.684, 9.75, 9.99], [4.958, 10.316, 14.486], [5.354, 0.035, 5.8], [3.764, 0.134, 11.491], [2.321, 7.546, 5.763], [1.83, 8.273, 12.004], [7.686, 2.808, 18.25], [3.71, 4.394, 23.808], [6.156, 7.889, 23.855], [7.865, 0.911, 20.116], [6.475, 6.137, 22.043], [7.592, 0.889, 22.323], [5.088, 2.12, 17.866], [3.754, 6.134, 21.847], [5.175, 7.904, 20.101], [2.638, 6.086, 18.279], [9.009, 9.636, 21.846], [7.593, 4.388, 22.329], [8.963, 7.889, 23.804], [3.709, 0.89, 23.798], [2.344, 7.886, 22.325], [6.15, 0.884, 23.848], [1.322, 4.341, 18.388], [2.621, 7.868, 20.126], [2.546, 2.615, 18.237], [9.298, 9.626, 19.731], [5.392, 9.596, 18.121], [8.957, 0.891, 23.8], [1.913, 7.758, 16.348], [1.388, 7.93, 18.372], [10.257, 6.136, 23.432], [10.355, 0.9, 19.886], [2.344, 4.388, 22.329], [5.009, 9.634, 23.427], [6.474, 2.639, 22.041], [1.229, 9.637, 22.045], [6.514, 4.532, 18.119], [1.431, 0.797, 16.301], [6.154, 4.384, 23.859], [7.946, 9.554, 18.203], [9.003, 2.642, 21.847], [5.006, 6.135, 23.435], [2.34, 0.889, 22.327], [3.754, 2.645, 21.848], [9.232, 6.12, 19.673], [7.595, 7.886, 22.329], [3.997, 2.553, 19.656], [1.225, 6.136, 22.038], [7.782, 6.211, 18.138], [5.203, 6.478, 18.008], [7.865, 7.868, 20.202], [9.157, 2.715, 19.688], [8.961, 4.394, 23.805], [3.757, 9.634, 21.842], [1.224, 2.637, 22.038], [2.666, 9.703, 18.288], [10.387, 7.886, 19.871], [2.61, 0.9, 20.175], [10.487, 2.612, 18.02], [1.313, 0.929, 18.44], [0.095, 9.645, 18.026], [10.256, 9.636, 23.434], [3.994, 6.142, 19.761], [0.906, 7.884, 23.855], [0.9, 0.889, 23.856], [5.006, 2.637, 23.434], [2.619, 4.38, 20.156], [0.904, 4.385, 23.855], [10.382, 4.4, 19.861], [3.713, 7.888, 23.797], [4.03, 9.656, 19.798], [10.255, 2.637, 23.432], [6.566, 7.939, 18.642], [7.878, 4.47, 20.177], [6.633, 0.904, 18.414], [6.48, 9.635, 22.035], [9.003, 6.139, 21.846], [3.507, 5.981, 16.151], [7.589, 0.965, 10.711], [7.202, 0.932, 16.397], [1.54, 2.705, 14.785], [1.722, 9.261, 14.306], [4.76, 4.72, 12.64], [1.779, 4.583, 16.316], [9.362, 0.387, 16.192], [5.167, 0.855, 20.016], [5.107, 4.352, 19.559], [0.08, 6.171, 18.007], [3.961, 0.278, 16.53], [8.364, 7.216, 13.6], [6.456, 6.432, 12.249], [9.754, 9.131, 14.703], [10.232, 6.525, 15.517], [6.304, 2.588, 14.948]]}, "structure_after_r2SCAN": {"cell_angstrom": [10.5, 10.5, 29.0], "elements": "Si Si O O Si O O Si O Si Si Si O O O O Si Si O O O O Si O O O O O Si O Si O O O O O Si O Si O Si O O O O O O O O O Si O Si Si Si Si O Si O O O O O Si Si O O O O O O Si O O O O O O Hf O O O O O Hf O O Hf O Hf O O Hf O O O Hf Hf O Hf Hf O O Hf O O O O Hf Hf O Hf Hf Hf O O O O Hf O O O O O O O Hf O Hf Hf O O Hf O O O O Hf Hf Hf O Hf O O La O O Sr Sr O O La O O O Sr O Sr O Sr Sr", "tags": "10011110111001011101001010100101101010011100011111101000111000010011101011221221211222222111112112122221121222212121111222111111212221212121112211111111111111111", "positions_angstrom": [[4.534, 9.432, 10.68], [10.06, 7.42, 6.24], [2.42, 7.739, 7.378], [3.616, 8.352, 9.841], [5.832, 10.149, 13.208], [0.723, 3.509, 9.413], [5.128, 8.997, 12.141], [6.4, 3.985, 6.786], [8.175, 9.687, 9.101], [2.84, 1.341, 11.612], [9.443, 2.449, 12.504], [7.18, 6.887, 5.934], [9.618, 8.591, 7.292], [6.588, 3.202, 10.484], [2.889, 2.609, 8.302], [0.625, 9.232, 9.587], [10.088, 3.526, 10.525], [7.316, 4.489, 9.627], [6.654, 5.325, 5.844], [6.659, 5.839, 10.071], [2.307, 5.9, 5.583], [6.117, 7.909, 5.203], [3.752, 4.38, 11.428], [0.992, 3.598, 6.776], [4.242, 4.342, 9.885], [8.722, 7.001, 5.374], [0.365, 6.829, 11.051], [6.251, 1.048, 8.35], [8.091, 9.01, 7.656], [5.657, 5.195, 15.826], [3.432, 8.661, 8.228], [1.656, 0.841, 10.581], [2.638, 1.063, 13.19], [0.709, 1.144, 8.224], [10.007, 1.677, 13.761], [4.889, 4.062, 7.356], [8.705, 8.745, 13.186], [2.571, 5.163, 8.057], [4.986, 8.916, 5.828], [1.577, 6.611, 13.643], [1.473, 0.066, 9.154], [9.729, 9.122, 11.91], [0.806, 8.001, 5.336], [0.138, 6.085, 7.001], [6.625, 2.439, 6.205], [7.831, 2.756, 12.734], [9.598, 1.985, 10.93], [7.438, 9.796, 13.172], [10.366, 3.838, 12.182], [8.885, 4.446, 10.068], [1.692, 6.751, 12.067], [2.778, 10.134, 8.221], [0.404, 8.477, 10.991], [1.266, 2.675, 8.111], [3.678, 4.028, 8.422], [6.469, 0.862, 6.725], [2.763, 5.695, 11.49], [6.778, 2.092, 11.638], [5.752, 1.302, 12.728], [7.447, 4.266, 7.985], [7.717, 10.283, 6.669], [4.834, 8.659, 7.434], [3.55, 8.438, 5.141], [6.894, 0.081, 9.499], [1.484, 5.181, 6.831], [7.299, 7.582, 7.419], [2.935, 2.973, 11.572], [5.831, 9.419, 9.744], [5.057, 9.856, 14.538], [5.354, 0.035, 5.8], [4.049, 0.469, 10.89], [2.321, 7.546, 5.763], [1.858, 8.456, 11.858], [7.435, 3.432, 17.743], [3.542, 5.011, 23.322], [5.988, 8.506, 23.37], [7.674, 1.521, 19.606], [6.308, 6.754, 21.558], [7.424, 1.506, 21.838], [4.816, 2.551, 17.17], [3.587, 6.75, 21.362], [5.013, 8.521, 19.645], [2.478, 6.648, 17.832], [8.841, 10.253, 21.361], [7.425, 5.005, 21.844], [8.795, 8.506, 23.319], [3.541, 1.506, 23.313], [2.176, 8.503, 21.84], [5.983, 1.501, 23.363], [1.144, 4.914, 17.995], [2.469, 8.454, 19.659], [2.35, 3.21, 17.786], [9.113, 10.228, 19.278], [5.224, 10.195, 17.675], [8.789, 1.508, 23.314], [1.753, 8.313, 15.957], [1.223, 8.505, 17.971], [10.089, 6.753, 22.947], [10.163, 1.504, 19.419], [2.176, 5.005, 21.844], [4.841, 10.252, 22.942], [6.306, 3.256, 21.556], [1.061, 10.254, 21.56], [6.39, 5.243, 17.669], [1.245, 1.273, 15.913], [5.987, 5.001, 23.374], [7.776, 10.158, 17.717], [8.835, 3.259, 21.362], [4.838, 6.752, 22.95], [2.173, 1.506, 21.842], [3.586, 3.262, 21.363], [9.071, 6.731, 19.224], [7.428, 8.503, 21.843], [3.81, 3.149, 19.164], [1.057, 6.753, 21.553], [7.67, 6.872, 17.639], [5.069, 7.076, 17.589], [7.696, 8.494, 19.723], [8.943, 3.304, 19.186], [8.793, 5.011, 23.32], [3.589, 10.251, 21.357], [1.056, 3.254, 21.552], [2.487, 10.277, 17.858], [10.222, 8.481, 19.454], [2.444, 1.5, 19.699], [10.286, 3.222, 17.575], [1.13, 1.521, 17.985], [-0.074, 10.197, 17.621], [10.088, 10.253, 22.949], [3.842, 6.74, 19.296], [0.738, 8.502, 23.37], [0.732, 1.506, 23.371], [4.838, 3.254, 22.948], [2.459, 4.979, 19.699], [0.736, 5.002, 23.37], [10.18, 4.984, 19.437], [3.545, 8.504, 23.312], [3.877, 10.278, 19.326], [10.087, 3.254, 22.946], [6.39, 8.56, 18.173], [7.669, 5.115, 19.658], [6.429, 1.505, 17.866], [6.312, 10.252, 21.55], [8.835, 6.756, 21.361], [3.295, 6.538, 15.685], [7.289, 0.796, 10.851], [7.084, 1.467, 15.888], [1.447, 3.087, 14.424], [1.383, 9.68, 14.026], [4.843, 4.527, 12.592], [1.522, 5.067, 15.912], [9.114, 0.578, 15.776], [5.0, 1.517, 19.496], [4.916, 4.91, 19.008], [-0.059, 6.746, 17.612], [3.721, 0.614, 15.976], [8.28, 7.219, 13.244], [6.254, 6.578, 12.149], [9.575, 9.099, 14.516], [10.156, 6.712, 15.224], [5.937, 3.174, 14.733]]}, "run_times": ["melt and quench of 2 cells with the learned potential PET-MAD, 64 runs (161 atoms): 2,054 to 5,359 s each on 4 vCPUs (AMD EPYC, Intel Xeon).", "r²SCAN relaxation, 128 runs (161 atoms): 134 to 1,491 s each on 16 vCPUs (AMD EPYC, Intel Xeon).", "HSE06 single point, 4 runs (161 atoms): 350 to 534 s each on 16 vCPUs (AMD EPYC)."]}